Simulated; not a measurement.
{"formula": "LaIn3", "space_group": "Pm-3m", "property": "relaxed structure and formation energy", "method": {"name": "r²SCAN", "program": "dft", "known_error": "On alloys and other crystals with few anions or none in our tests, it missed measured formation enthalpies by 0.05 eV per atom and volumes by 1.5% on average."}, "notes": ["A learned potential took the relaxation's first steps, and DFT finished it. No distortion of lower symmetry was looked for, except any that an order of spins or orbitals brings, so the crystal may be unstable against one.", "The hull is built from a list of measured and predicted phases of these elements, in the same method. Most of those were relaxed by a learned potential and then loosely by DFT, which in a few left the potential's cell as it was.", "The states at the Fermi level are averaged over about 0.1 eV.", "The formation energy is relative to double hcp La and tetragonal In.", "A real form can lie above another if it is made at high pressure or temperature. DFT can also misrank two forms, as r²SCAN puts rutile above anatase, and hcp Co above bcc."], "caution": "Some of these results are doubtful; see the notes after them.", "structure": {"cell": {"a": 4.767}, "sites": [["La", "1a", 0, 0, 0], ["In", "3c", 0, 0.5, 0.5]], "relaxed_in": "r²SCAN", "before_relaxation": {"source": "a calculated one from the Materials Project", "space_group": "Pm-3m", "cell": {"a": 4.774}, "sites": [["La", "1a", 0, 0, 0], ["In", "3c", 0, 0.5, 0.5]]}}, "values": {"formation_energy_eV_per_atom": -0.589, "energy_above_hull_meV_per_atom": 10, "cohesive_energy_eV_per_atom": 3.37, "band_gap_eV": 0.0, "states_at_fermi_level_per_eV_per_atom": 0.58, "unenhanced_sommerfeld_coefficient_mJ_per_K2_per_mol_of_atoms": 1.36, "density_g_per_cm3": 7.41, "volume_Å3_per_atom": 27.08, "magnetic_order": "none", "dimensions_of_bonding": 3, "is_polar": false, "nearest_neighbours_Å": {"La–In": 3.37}, "neighbours": {"La": "12 In at 3.37 Å [cuboctahedron]", "In": "4 La at 3.37 Å and 8 In at 3.37 Å [cuboctahedron]"}, "lowest_mixture_of_other_formulas": [{"formula": "LaIn4", "space_group": "Imma", "share_of_atoms": 0.625, "formation_energy_eV_per_atom": -0.478, "structure_is_from": "Alexandria"}, {"formula": "LaIn2", "space_group": "Imma", "share_of_atoms": 0.375, "formation_energy_eV_per_atom": -0.67, "structure_is_from": "the Materials Project"}], "energy_above_that_mixture_meV_per_atom": -39}, "measured": ["The measured Debye temperature is 194 K, from the heat capacity (quoted by Tütüncü et al., Physical Review B, 2018).", "The measured electron–phonon coupling is 0.44, by McMillan's formula (quoted by Tütüncü et al., Physical Review B, 2018).", "The measured superconducting critical temperature is 0.71 K (quoted by Johnson et al., arXiv:1112.3083, 2011).", "The measured Sommerfeld coefficient is 6.3 mJ/K² per mole of formula units (quoted by Bittar et al., arXiv:1107.2587, 2011).", "Measured: Sommerfeld coefficient 1.57 mJ/(K²·mol of atoms) (AuCu3 type).", "Measured: band gap 0 eV (AuCu3 type, a metal, no gap).", "Measured: formation enthalpy -209 kJ/mol (AuCu3 type, 298 K, calorimetry).", "Measured: formation enthalpy -49.94 kcal/mol (AuCu3 type, 298 K, DTA)."], "notes_on_the_results": {"notes": ["The crystal lies 10 meV per atom above another structure of this formula, one built by analogy with a form of LaAl₃, in space group P6_3/mmc. That structure has a formation energy of −0.598 eV per atom and 27.2 Å³ per atom, and is listed with 8 atoms in its primitive cell. On its own mesh of k-points, that structure's gap is zero in r²SCAN.", "The relaxed crystal is itself among the listed phases, one from the Materials Project, and the Materials Project or the COD lists a sample in its space group.", "No lower state came from starting with parallel or opposed spins."]}, "run_times": {"relaxation_and_ground_state": ["r²SCAN single point, 8 runs: from 1 s (4 atoms, 500 k-points, light settings) to 13 s (8 atoms, 250 k-points, spin-polarised, light settings) on 4 vCPUs (AMD EPYC), summing to 44 s.", "r²SCAN relaxation, 2 runs (4 atoms, 4 steps): 5 s (500 k-points) and 14 s (2,048 k-points) on 4 vCPUs (AMD EPYC).", "r²SCAN single point with band energies (4 atoms, 500 k-points, bands at 85 k-points): 3 s on 4 vCPUs (AMD EPYC).", "Together these used 4.4 vCPU-minutes."]}}